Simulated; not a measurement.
{"formula": "K2Ag4S3", "space_group": "C2/m", "property": "self-trapping of a carrier as a small polaron", "of": {"carrier": "hole"}, "method": {"name": "r²SCAN supercell at one k-point, searched from several distortions in PBEsol, with the carrier's self-interaction avoided by taking its energy from an orbital of the distorted, neutral cell and its forces from a run with a twentieth of it", "program": "VASP 6.6.1, with our DFT code for the permittivities", "known_error": "In 34 cases in oxides and halides, of which only three were free holes, it agreed with measurement on whether a carrier traps itself."}, "notes": ["Only a few of the crystal's bonds and sites were distorted, so a trap elsewhere isn't ruled out.", "The remaining notes are on the crystal's structure and ground state.", "r²SCAN puts Cu's and Ag's filled d levels too high, so such a compound's gap is typically 0.6 to 1.1 eV too narrow, and can close."], "values": {"trapping_energy_eV": 0.0}, "structure": {"cell": {"a": 17.573, "b": 4.265, "c": 11.586, "beta": 108.25}, "sites": [["K", "4i", 0.1679, 0, 0.3404], ["K", "4i", 0.3134, 0, 0.1587], ["Ag", "4i", 0.092, 0, 0.0111], ["Ag", "4i", 0.0888, 0, 0.5848], ["Ag", "4i", 0.4777, 0, 0.8677], ["Ag", "4i", 0.4868, 0, 0.6223], ["S", "4i", 0.0332, 0, 0.7753], ["S", "4i", 0.3378, 0, 0.886], ["S", "4i", 0.354, 0, 0.4595]], "relaxed_in": "r²SCAN", "starting_structure": "a measured one from the Crystallography Open Database"}, "ground_state": {"method": "r²SCAN", "program": "our DFT code", "energy_above_hull_meV_per_atom": 0, "magnetic_order": "none"}, "notes_on_the_results": {"notes": ["The supercell has 54 atoms, and its images lie 10.9 Å apart. In that cell, at one mean-value k-point, away from Γ, VASP relaxed five starting distortions with PBEsol, in which none bound the hole, and then the likeliest of them with r²SCAN. In r²SCAN, at that k-point, the undistorted cell's highest filled orbital is 52% on S and 47% on Ag, counting only what lies within spheres about the atoms.", "No self-trapped hole was found. From the likeliest starting structure it spread too far to count as localised in both functionals, even when the forces that it exerts on the atoms were artificially increased. So the trapping energy is given as 0. A large polaron, wider than the cell, isn't ruled out.", "A starting distortion around a single atom was calculated for Ag and S, and for no other element. A lower state may have been missed, since the starting structures covered two of the four sites of Ag and two of the three sites of S."]}, "run_times": {"this_property": ["Our DFT code, r²SCAN single point (18 atoms, 36 k-points): 22 s on 4 vCPUs (Intel Xeon).", "Our DFT code, r²SCAN DFPT permittivity and Born charges with their ground state (18 atoms, 25 k-points): 9.2 min on 16 vCPUs (Intel Xeon).", "Our DFT code, r²SCAN DFPT Γ-point phonons with their ground state (18 atoms, 25 k-points): 14 min on 16 vCPUs (AMD EPYC)."]}}